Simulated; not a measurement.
{"formula": "Ba2ZnGeN", "space_group": "P2_1/m", "property": "Bader charges", "method": {"name": "r²SCAN+rVV10, with Bader's analysis of the density", "program": "our DFT code", "known_error": "In our tests on over 100 crystals, our DFT code's and VASP's mean charges of an element differed by 0.01 e in the median, and by about 0.3 e at most, in perchlorates, where our DFT code's match a calculation with all the electrons."}, "notes": ["A Bader charge is not an oxidation state: in a salt it's usually smaller, and in an alloy it also counts how the atoms share the space.", "Our own script averages the atoms' charges, and gives any maximum of the density on a bond between two like atoms of a non-metal or metalloid to those atoms.", "Electrons between the atoms, as in an electride, count as an atom's unless the density has a maximum there."], "caution": "The crystal's structure or ground state is in some doubt; see the notes after the results.", "values": {"mean_charges_e": {"Ba": 1.3, "Zn": 0.18, "Ge": -1.1, "N": -1.67}, "mean_basin_volumes_Å3": {"Ba": 28.4, "Zn": 19.3, "Ge": 37.9, "N": 17.9}}, "structure": {"cell": {"a": 7.41, "b": 3.987, "c": 9.437, "beta": 108.91}, "sites": [["Ba", "2e", 0.1861, 0.25, 0.3772], ["Ba", "2e", 0.2025, 0.25, 0.9638], ["Zn", "2e", 0.5487, 0.25, 0.7555], ["Ge", "2e", 0.6694, 0.25, 0.3015], ["N", "2e", 0.8214, 0.25, 0.8303]], "relaxed_in": "r²SCAN+rVV10", "starting_structure": "a calculated one from the Alexandria database"}, "ground_state": {"method": "r²SCAN+rVV10", "program": "our DFT code", "energy_above_hull_meV_per_atom": 62, "magnetic_order": "ferromagnetic", "kind_of_order_is_decided_in_this_method": false}, "notes_on_the_results": {"notes": ["The remaining notes are on the crystal's structure and ground state.", "The magnetic order is undecided, since the lowest states are too close to rank with confidence. DFT often gives a metal weak moments that the real one lacks, so this one's may not be real."]}, "run_times": {"this_property": ["Our DFT code, r²SCAN+rVV10 single point with Bader charges (10 atoms, 336 k-points, spin-polarised): 57 s on 16 vCPUs (AMD EPYC)."]}}